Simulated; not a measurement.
{"title": "N in place of Si, by its depth in H-covered 4H-SiC(11-20)", "sort": "surface segregation", "process": "epitaxy on 4H-SiC from the vapour, or its doping, pretreatment or contamination", "equation": "N (deep) + Si (shallow) → N (shallow) + Si (deep)", "surface": "H-covered 4H-SiC(11-20): the unreconstructed a-plane. Each dangling bond bears H.", "series": [{"series": "surface segregation, as the dopant changes (its sublattice: Si sites; crystal: 4H-SiC; face: (11-20); cover: H)", "what_changes": "the dopant", "here": "N"}, {"series": "surface segregation, as the face changes (dopant: N; its sublattice: Si sites; crystal: 4H-SiC; cover: H)", "what_changes": "the face", "here": "(11-20)"}, {"series": "surface segregation, as its sublattice changes (dopant: N; crystal: 4H-SiC; face: (11-20); cover: H)", "what_changes": "its sublattice", "here": "Si sites"}], "method": {"slab": "The slab has 8 atomic layers, and was built at the bulk's r²SCAN+rVV10 lattice constants. Its lowest layer is held, as is the underside's ending of H. The top's reconstruction and cover were chosen, and weren't tested against others. The dopant was relaxed from the lattice's sites, and from those with four neighbours in the lattice also with one bond stretched. No other form, such as an interstitial, was searched for. For this record DFT relaxed all but the 32 held atoms of the slab's 160 (Si₆₃C₆₄H₃₂N), in a periodic cell of 10.65 by 10.07 Å at 90° (1.07 nm²) that is 25 Å high.", "dft": "Plane-wave PAW DFT in our DFT code, with a cutoff of 510 eV (around which the plane waves fade out), a 2×2 mesh of k-points shifted from Γ by 0.5 and 0.5 of a step, Gaussian smearing of 0.02 eV and a dipole correction. Each gas is one molecule in a box, at the same cutoff. Structures were converged on r²SCAN+rVV10's own forces, to 0.03 eV/Å unless a doubt says otherwise, by our optimiser, in which a learned potential only chooses the next point. Each energy is then a single point with a search for lower electronic states, magnetic ones included. The values in HSE06-D3(BJ), rev-vdW-DF2, RPBE and ωB97M-V are such single points on r²SCAN+rVV10's structures, and not those methods' own minima or saddles. RPBE has no dispersion term, so can put a state that dispersion binds, as it does a large adsorbed molecule, far too high.", "search": "Each slab was relaxed by DFT from the built lattice, with no search for rebuilt forms, so a lower form may exist.", "warnings": "The optimiser's points go through the program's interface for dynamics, which can warn of a trajectory's energy whenever the search jumps to an unrelated structure. A real change of electronic state at a given structure shows against its single point, and is then listed as a doubt."}, "known_errors": ["This sort of step missed our check against measurements. Against 6 measured segregation enthalpies on Si(001) and Ge(001), r²SCAN+rVV10 was off by 0.29 eV on average (53% of their mean size), and too low in 4. On the same structures the error was 0.30 eV (53%) in HSE06-D3(BJ), 0.26 eV (47%) in rev-vdW-DF2, 0.28 eV (51%) in RPBE. Of 9 differences over 0.3 eV between those cases, r²SCAN+rVV10 had the right sign in 8, and was off by 0.39 eV (72%) on average. The references are all one laboratory's, from growth that may not have reached equilibrium, and no compound was checked.", "On our structures, mostly of non-metals, VASP's single points repeated 133 of r²SCAN+rVV10's barriers to 0.008 eV on average (1% of their mean size), and 159 reaction energies to 0.012 eV (1%). A finer k-mesh moved such values by under 0.01 eV on average (under 1%), and by 0.17 eV at most.", "Segregation energies can depend more on the k-mesh than that average, where the dopant gives a carrier. A dopant can also give its carrier to the surface's own states, and its energy then needn't have levelled off by the deep reference's layer.", "Energies are electronic ones, extrapolated to no smearing, with no zero-point, thermal or entropy terms and no spin–orbit coupling. They hold for this slab and coverage, and the slab's size wasn't varied for this case."], "doubts": ["Some of these results are doubtful; see the notes after them."], "values": [{"quantity": "segregation energy to the top atomic layer", "definition": "The neutral slab's energy with the N atom there, less that with it in the fifth atomic layer, so it's negative where the shallower site is favoured. There is one N atom to 107 Å² of the face, so neither state is the dilute bulk's. Where a layer has several such sites, the lowest counts. In a covered site the N atom starts bonded to that site's H.", "eV": {"r²SCAN+rVV10": -2.51, "HSE06-D3(BJ)": -2.7, "rev-vdW-DF2": -2.28, "RPBE": -2.41}, "agreement": "The slab's 3 methods with dispersion agree on the sign, and span 0.42 eV, or 17% of r²SCAN+rVV10's value. RPBE, without dispersion, has the same sign as r²SCAN+rVV10."}, {"quantity": "segregation energy to the second atomic layer", "definition": "As for the value before, at this site.", "eV": {"r²SCAN+rVV10": -0.72, "HSE06-D3(BJ)": -0.82, "rev-vdW-DF2": -0.69, "RPBE": -0.7}, "agreement": "The slab's 3 methods with dispersion agree on the sign, and span 0.13 eV, or 18% of r²SCAN+rVV10's value. RPBE, without dispersion, has the same sign as r²SCAN+rVV10."}, {"quantity": "segregation energy to the third atomic layer", "definition": "As for the value before, at this site.", "eV": {"r²SCAN+rVV10": -0.11, "HSE06-D3(BJ)": -0.14, "rev-vdW-DF2": -0.11, "RPBE": -0.1}, "agreement": "The slab's 3 methods with dispersion agree on the sign, and span 0.03 eV, or 27% of r²SCAN+rVV10's value. RPBE, without dispersion, has the same sign as r²SCAN+rVV10."}, {"quantity": "segregation energy to the fourth atomic layer", "definition": "As for the value before, at this site.", "eV": {"r²SCAN+rVV10": -0.06, "HSE06-D3(BJ)": -0.07, "rev-vdW-DF2": -0.06, "RPBE": -0.06}, "agreement": "The slab's 3 methods with dispersion agree on the sign, and span 0.01 eV. RPBE, without dispersion, has the same sign as r²SCAN+rVV10."}, {"quantity": "segregation energy to the top atomic layer, with that site's H gone to the gas as ½ H₂", "definition": "The energy of the slab with a bare N atom in its top layer and of half a H₂ molecule, less that of the wholly covered slab with the N atom in the fifth atomic layer.", "eV": {"r²SCAN+rVV10": -2.96, "HSE06-D3(BJ)": -3.22, "rev-vdW-DF2": -2.95, "RPBE": -3.23}, "agreement": "The slab's 3 methods with dispersion agree on the sign, and span 0.27 eV, or 9% of r²SCAN+rVV10's value. RPBE, without dispersion, has the same sign as r²SCAN+rVV10."}], "states": {"about": "All of these are r²SCAN+rVV10's, unless a key names another method. An atom's number is its place in the cell, and a bonded neighbour is any atom within about 1.3 times the sum of the covalent radii, which at a saddle can be a mere contact. Atoms' moments are Hirshfeld's. A slab's gap and edges are those of the whole thin slab at its k-points, surface states and underside included, so they aren't the material's own. Those points omit Γ, so they can overstate even the slab's gap, and serve only to compare states. Where a molecule has no bound empty level, its LUMO is a state of its box. The dipole is the whole cell's, and is positive where its positive end is on top.", "each": [{"state": "N in the top atomic layer", "formula": "Si₆₃C₆₄H₃₂N", "forms_relaxed_by_dft": 2, "bonded_neighbours_Å": {"N6": "H150 1.01, C20 1.50, C8 1.51"}, "bader_charges_e": {"N6": -0.94}, "moments_muB": {"cell": 1.0, "C4": 0.49, "N6": 0.16}, "gap_eV": {"r²SCAN+rVV10": 1.45, "HSE06-D3(BJ)": 2.17}, "band_edges_from_the_vacuum_eV": {"r²SCAN+rVV10": {"highest_filled": -4.11, "lowest_empty": -2.66}, "HSE06-D3(BJ)": {"highest_filled": -4.55, "lowest_empty": -2.37}}, "dipole_e_Å": 0.06, "positions_Å": "N6 5.95 2.66 17.63; C8 6.09 4.15 17.79; C20 5.32 2.00 16.44; H150 5.61 2.26 18.50"}, {"state": "N in the second atomic layer", "formula": "Si₆₃C₆₄H₃₂N", "forms_relaxed_by_dft": 4, "bonded_neighbours_Å": {"N25": "C7 1.50, C39 1.54, C23 1.57"}, "bader_charges_e": {"N25": -0.81}, "moments_muB": {"cell": 1.0, "C27": 0.38, "N25": 0.24}, "gap_eV": {"r²SCAN+rVV10": 1.2, "HSE06-D3(BJ)": 1.91}, "band_edges_from_the_vacuum_eV": {"r²SCAN+rVV10": {"highest_filled": -4.13, "lowest_empty": -2.93}, "HSE06-D3(BJ)": {"highest_filled": -4.56, "lowest_empty": -2.65}}, "dipole_e_Å": -0.02, "positions_Å": "C7 1.06 4.42 17.53; C23 3.33 4.38 16.34; N25 1.80 4.71 16.26; C39 1.00 4.38 14.99"}, {"state": "N in the third atomic layer", "formula": "Si₆₃C₆₄H₃₂N", "forms_relaxed_by_dft": 4, "bonded_neighbours_Å": {"N41": "C23 1.56, C55 1.57, C40 1.59"}, "bader_charges_e": {"N41": -0.75}, "moments_muB": {"cell": 1.0, "C43": 0.38, "N41": 0.25}, "gap_eV": {"r²SCAN+rVV10": 1.19, "HSE06-D3(BJ)": 1.89}, "band_edges_from_the_vacuum_eV": {"r²SCAN+rVV10": {"highest_filled": -4.13, "lowest_empty": -2.95}, "HSE06-D3(BJ)": {"highest_filled": -4.55, "lowest_empty": -2.67}}, "dipole_e_Å": 0.01, "positions_Å": "C23 3.66 4.39 16.15; C40 6.00 4.38 14.85; N41 4.44 4.69 14.83; C55 3.66 4.38 13.50"}, {"state": "N in the fourth atomic layer", "formula": "Si₆₃C₆₄H₃₂N", "forms_relaxed_by_dft": 4, "bonded_neighbours_Å": {"N57": "C39 1.57, C71 1.58, C55 1.59"}, "bader_charges_e": {"N57": -0.73}, "moments_muB": {"cell": 1.0, "C59": 0.38, "N57": 0.25}, "gap_eV": {"r²SCAN+rVV10": 1.18, "HSE06-D3(BJ)": 1.88}, "band_edges_from_the_vacuum_eV": {"r²SCAN+rVV10": {"highest_filled": -4.17, "lowest_empty": -2.99}, "HSE06-D3(BJ)": {"highest_filled": -4.58, "lowest_empty": -2.7}}, "dipole_e_Å": -0.01, "positions_Å": "C39 1.00 4.39 14.65; C55 3.33 4.38 13.33; N57 1.77 4.69 13.32; C71 0.99 4.38 11.98"}, {"state": "N in the fifth atomic layer", "formula": "Si₆₃C₆₄H₃₂N", "forms_relaxed_by_dft": 4, "bonded_neighbours_Å": {"N73": "C55 1.58, C87 1.59, C72 1.59"}, "bader_charges_e": {"N73": -0.73}, "moments_muB": {"cell": 1.0, "C75": 0.38, "N73": 0.25}, "gap_eV": {"r²SCAN+rVV10": 1.18, "HSE06-D3(BJ)": 1.88}, "band_edges_from_the_vacuum_eV": {"r²SCAN+rVV10": {"highest_filled": -4.15, "lowest_empty": -2.98}, "HSE06-D3(BJ)": {"highest_filled": -4.57, "lowest_empty": -2.69}}, "dipole_e_Å": 0.01, "positions_Å": "C55 3.66 4.38 13.12; C72 5.99 4.38 11.79; N73 4.43 4.69 11.78; C87 3.65 4.38 10.44"}, {"state": "N in the top atomic layer, without that site's H", "formula": "Si₆₃C₆₄H₃₁N", "forms_relaxed_by_dft": 1, "bonded_neighbours_Å": {"N9": "C8 1.52, C11 1.53, C23 1.53"}, "bader_charges_e": {"N9": -0.89}, "gap_eV": {"r²SCAN+rVV10": 2.47, "HSE06-D3(BJ)": 3.17}, "band_edges_from_the_vacuum_eV": {"r²SCAN+rVV10": {"highest_filled": -4.42, "lowest_empty": -1.95}, "HSE06-D3(BJ)": {"highest_filled": -4.89, "lowest_empty": -1.73}}, "dipole_e_Å": 0.0, "positions_Å": "C8 5.93 4.47 17.78; N9 4.54 5.06 17.58; C11 4.48 6.57 17.80; C23 3.67 4.47 16.46"}, {"state": "H₂ in the gas", "formula": "H₂", "bonded_neighbours_Å": {"H1": "H2 0.74"}, "bader_charges_e": {"H1": 0.0}, "homo_lumo_gap_eV": {"r²SCAN+rVV10": 10.91, "HSE06-D3(BJ)": 11.48}}]}, "notes_on_the_results": {"doubts": ["The slab is bonded otherwise in the state “N in the top atomic layer” than in “N in the fifth atomic layer” (Si73–C75 formed, and C4–N6 parted), so the energy between them includes that rebuilding.", "The slab is bonded otherwise in the state “N in the second atomic layer” than in “N in the fifth atomic layer” (Si73–C75 formed, and N25–C27 parted), so the energy between them includes that rebuilding.", "The slab is bonded otherwise in the state “N in the third atomic layer” than in “N in the fifth atomic layer” (Si73–C75 formed, and N41–C43 parted), so the energy between them includes that rebuilding.", "The slab is bonded otherwise in the state “N in the fourth atomic layer” than in “N in the fifth atomic layer” (Si73–C75 formed, and N57–C59 parted), so the energy between them includes that rebuilding.", "In the state “N in the top atomic layer”, C4–N6 has opened to 2.45 Å, so the dopant doesn't have all of that site's bonds.", "In the state “N in the second atomic layer”, N25–C27 has opened to 2.41 Å, so the dopant doesn't have all of that site's bonds.", "In the state “N in the third atomic layer”, N41–C43 has opened to 2.42 Å, so the dopant doesn't have all of that site's bonds.", "In the state “N in the fourth atomic layer”, N57–C59 has opened to 2.41 Å, so the dopant doesn't have all of that site's bonds.", "In the state “N in the fifth atomic layer”, N73–C75 has opened to 2.41 Å, so the dopant doesn't have all of that site's bonds."]}, "run_times": ["r²SCAN+rVV10 relaxation in our DFT code, with the learned potential PET-MAD choosing the steps, 19 runs (159 to 160 atoms): 168 to 1,167 s each on 16 vCPUs (AMD EPYC, Intel Xeon).", "r²SCAN+rVV10 single point in our DFT code, with a search for lower electronic states, 19 runs (159 to 160 atoms): 125 to 507 s each on 16 vCPUs (AMD EPYC, AMD EPYC 9755, Intel Xeon, Intel Xeon 6975P-C).", "r²SCAN+rVV10 relaxation of a molecule in our DFT code, with the learned potential PET-MAD choosing the steps (2 atoms): 15 s on 8 vCPUs (AMD EPYC).", "r²SCAN+rVV10 single point of a molecule in our DFT code, with a search for lower electronic states (2 atoms): 18 s on 8 vCPUs (AMD EPYC).", "rev-vdW-DF2 single point in our DFT code, with a search for lower electronic states, 6 runs (159 to 160 atoms): 187 to 366 s each on 16 vCPUs (AMD EPYC, AMD EPYC 9755, Intel Xeon).", "RPBE single point in our DFT code, with a search for lower electronic states, 6 runs (159 to 160 atoms): 56 to 129 s each on 16 vCPUs (AMD EPYC, Intel Xeon, Intel Xeon 6975P-C).", "HSE06-D3(BJ) single point in our DFT code, with a search for lower electronic states, 6 runs (159 to 160 atoms): 18 to 19 s each on one H100.", "ωB97M-V single point in our DFT code, with a search for lower electronic states, 3 runs (159 to 160 atoms): 51 to 60 s each on one H100.", "rev-vdW-DF2 single point of a molecule in our DFT code, with a search for lower electronic states (2 atoms): 9 s on 8 vCPUs (AMD EPYC).", "RPBE single point of a molecule in our DFT code, with a search for lower electronic states (2 atoms): 6 s on 8 vCPUs (AMD EPYC).", "HSE06-D3(BJ) single point of a molecule in our DFT code, with a search for lower electronic states (2 atoms): 9 s on 8 vCPUs (AMD EPYC).", "ωB97M-V single point of a molecule in our DFT code, with a search for lower electronic states (2 atoms): 22 s on 8 vCPUs (AMD EPYC)."]}